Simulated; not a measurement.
{"formula": "Nb2PtS5", "space_group": "C2/m", "property": "electric field gradients and quadrupole couplings", "method": {"name": "r²SCAN", "program": "dft", "known_error": "In our tests on 74 crystals, 83 quadrupole couplings of various elements lay typically 10% from the measured ones, and within 25% four times in five, though small ones can be far off."}, "notes": ["The gradients are for atoms at rest. Vzz is the tensor's principal value of largest size. A coupling is the size of eQVzz/h, for the isotope's tabulated quadrupole moment Q (Stone, IAEA, INDC(NDS)-0833, 2021). A site's number counts its element's sites in the structure's order.", "Spin–orbit coupling is left out, which can move the gradients at and beside Pt. In our tests it moved some heavy elements' by next to nothing, and Bi's in Bi₂Se₃ by over half."], "caution": "Some of these results are doubtful; see the notes after them.", "values": {"sites": {"Pt1": {"Vzz_1e21_V_per_m2": null}, "Pt2": {"Vzz_1e21_V_per_m2": null}, "Nb1": {"Vzz_1e21_V_per_m2": 1.46, "asymmetry": 0.11, "Vzz_axis": "at 73° to its shortest bond (to S)", "isotope": "93Nb", "quadrupole_coupling_size_MHz": 11.3, "highest_NQR_line_MHz": 1.88}, "Nb2": {"Vzz_1e21_V_per_m2": 8.3, "asymmetry": 0.85, "Vzz_axis": "at 42° to its shortest bond (to S)", "isotope": "93Nb", "quadrupole_coupling_size_MHz": 64.2, "highest_NQR_line_MHz": 10.1}, "S1": {"Vzz_1e21_V_per_m2": 7.74, "asymmetry": 0.36, "isotope": "33S", "quadrupole_coupling_size_MHz": 13.0, "highest_NQR_line_MHz": 6.63}, "S2": {"Vzz_1e21_V_per_m2": 7.59, "asymmetry": 0.45, "isotope": "33S", "quadrupole_coupling_size_MHz": 12.7, "highest_NQR_line_MHz": 6.59}, "S3": {"Vzz_1e21_V_per_m2": -4.14, "asymmetry": 0.76, "isotope": "33S", "quadrupole_coupling_size_MHz": 6.95, "highest_NQR_line_MHz": 3.8}, "S4": {"Vzz_1e21_V_per_m2": -5.8, "asymmetry": 0.18, "isotope": "33S", "quadrupole_coupling_size_MHz": 9.73, "highest_NQR_line_MHz": 4.89}, "S5": {"Vzz_1e21_V_per_m2": 3.02, "asymmetry": 0.59, "isotope": "33S", "quadrupole_coupling_size_MHz": 5.07, "highest_NQR_line_MHz": 2.68}}}, "structure": {"cell": {"a": 12.267, "b": 3.31, "c": 16.026, "beta": 110.07}, "sites": [["Pt", "2a", 0, 0, 0], ["Pt", "2c", 0, 0, 0.5], ["Nb", "4i", 0.1343, 0, 0.3711], ["Nb", "4i", 0.4389, 0, 0.8206], ["S", "4i", 0.0915, 0, 0.8939], ["S", "4i", 0.1696, 0, 0.1239], ["S", "4i", 0.2626, 0, 0.6889], ["S", "4i", 0.3599, 0, 0.4977], ["S", "4i", 0.4795, 0, 0.2996]], "relaxed_in": "r²SCAN", "starting_structure": "a guess, made by putting other elements into another crystal's structure, and relaxing or resizing it with learned potentials"}, "ground_state": {"method": "r²SCAN", "program": "dft", "energy_above_hull_meV_per_atom": 35, "magnetic_order": "none"}, "notes_on_the_results": {"notes": ["In 10²¹ V/m², Vzz comes out as +16.0 (asymmetry 0.29) at Pt1 and +8.18 (asymmetry 0.07) at Pt2. That isn't given as a value, since it's what is left of large parts that cancel, on which our codes have disagreed.", "By Löwdin's projections, Nb1's d orbitals hold 4.05 electrons, and dxy + dx²−y² − (dxz + dyz)/2 − dz² is 0.00, with z along the axis of Vzz; Nb2's d orbitals hold 4.00 electrons, and dxy + dx²−y² − (dxz + dyz)/2 − dz² is +0.15, with z along the axis of Vzz. These counts move charge from anions to cations, so they compare only between sites with like neighbours, and to about 0.03 electron. A positive imbalance makes Vzz more positive, but uneven p orbitals, which aren't counted, often outweigh it.", "At S1, S2, S3, S4 and S5, a coarser mesh of k-points may change the gradient by up to a quarter, or by 0.04 × 10²¹ V/m² where it is small.", "Where the asymmetry is near 1, Vzz's sign and axis say little.", "The remaining notes are on the crystal's structure and ground state.", "The ground state's bands, in r²SCAN, touch or overlap only slightly, and that functional can close a real gap."]}, "run_times": {"this_property": ["r²SCAN single point with electric field gradients, 2 runs (16 atoms): 15 s (375 k-points) and 26 s (720 k-points) on 16 vCPUs (AMD EPYC).", "r²SCAN single point (16 atoms, 375 k-points): 23 s on 16 vCPUs (AMD EPYC).", "Together these used 17 vCPU-minutes."]}}